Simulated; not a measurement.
{"formula": "BaAl4S7", "space_group": "Pmn2_1", "property": "Seebeck coefficient against doping and temperature", "of": {"carriers": "electrons"}, "method": {"name": "Boltzmann equation at a constant relaxation time, on r²SCAN's bands with spin–orbit coupling", "program": "The DFT code and BoltzTraP2 26.3.1", "known_error": "In our only tests with gaps over 1 eV in r²SCAN, on three oxides and TiCoSb, whose gaps reach 2.2 eV, it fell short of all 14 measured coefficients, typically by a third. Our checks add no k-points between the lines that a note describes, so a value can occasionally be off by several times what they show, above all where many bands cross near an edge, as in a supercell."}, "notes": ["Each mass is that of one parabolic band with as many electrons and the same conductivity or Seebeck coefficient.", "The values without an axis are for grains of all orientations side by side.", "While one sign of carrier conducts, the coefficient depends on how the relaxation time changes with energy, and not on its length. The second set of values has scattering in proportion to the density of states, which in doped crystals missed measurements by more, nearly always falling short, and sometimes had the wrong sign.", "Doping only moves the Fermi level in the static crystal's bands, which is crude at 10²¹ per cm³. Phonon drag and polarons are left out, and whether the crystal can be so doped or so heated isn't calculated.", "The remaining notes are on the crystal's structure and ground state.", "The gap in r²SCAN is typically 20 to 30% too narrow, by our tests."], "structure": {"cell": {"a": 14.908, "b": 6.253, "c": 5.924}, "sites": [["Ba", "2a", 0, 0.1566, 0], ["Al", "4b", 0.1194, 0.6711, 0.4009], ["Al", "4b", 0.2479, 0.1848, 0.4179], ["S", "2a", 0, 0.856, 0.5152], ["S", "4b", 0.1168, 0.3283, 0.5058], ["S", "4b", 0.1193, 0.6939, 0.0232], ["S", "4b", 0.2511, 0.1672, 0.0286]], "relaxed_in": "r²SCAN", "starting_structure": "a measured one from the Crystallography Open Database"}, "values": {"net_doping_per_cm3": [1e+18, 1e+19, 1e+20, 1e+21], "seebeck_coefficient_microvolt_per_K": {"300 K": [-442, -249, -92, -46], "600 K": [-547, -351, -177, -82], "900 K": [-626, -429, -244, -111]}, "seebeck_coefficient_with_scattering_by_density_of_states_microvolt_per_K": {"300 K": [-395, -204, -52, 0], "600 K": [-478, -281, -99, 1], "900 K": [-533, -335, -146, -14]}, "seebeck_coefficient_by_axis_microvolt_per_K": {"a": {"300 K": [-444, -251, -95, -40], "600 K": [-550, -354, -179, -70], "900 K": [-623, -426, -240, -93]}, "b": {"300 K": [-442, -248, -90, -35], "600 K": [-543, -347, -171, -95], "900 K": [-630, -433, -251, -150]}, "c": {"300 K": [-437, -244, -83, -79], "600 K": [-538, -342, -170, -126], "900 K": [-634, -438, -259, -151]}}, "conductivity_over_relaxation_time_1e18_per_ohm_m_s": {"300 K": [0.055, 0.55, 5.2, 35], "600 K": [0.051, 0.5, 4.8, 32], "900 K": [0.043, 0.43, 4.1, 30]}, "conductivity_over_relaxation_time_by_axis_1e18_per_ohm_m_s": {"a": {"300 K": [0.11, 1.1, 11, 78], "600 K": [0.11, 1.1, 10, 70], "900 K": [0.093, 0.92, 8.8, 60]}, "b": {"300 K": [0.019, 0.19, 1.8, 9.8], "600 K": [0.018, 0.17, 1.6, 10], "900 K": [0.015, 0.15, 1.4, 10]}, "c": {"300 K": [0.031, 0.3, 2.7, 16], "600 K": [0.027, 0.26, 2.4, 17], "900 K": [0.023, 0.22, 2.1, 18]}}, "fermi_level_above_the_conduction_band_bottom_eV": {"300 K": [-0.07, 0.0, 0.11, 0.33], "600 K": [-0.19, -0.07, 0.08, 0.31], "900 K": [-0.35, -0.17, 0.02, 0.28]}, "conductivity_mass_in_electron_masses": {"300 K": [0.51, 0.52, 0.54, 0.81], "600 K": [0.56, 0.56, 0.59, 0.87], "900 K": [0.65, 0.65, 0.69, 0.95]}, "seebeck_mass_in_electron_masses": {"300 K": [0.67, 0.67, 0.7, 1.5], "600 K": [0.76, 0.77, 0.84, 1.4], "900 K": [0.93, 0.93, 1.0, 1.4]}, "highest_power_factor_over_relaxation_time_1e10_W_per_m_K2_s": {"300 K": 7.4, "600 K": 22, "900 K": 37}, "doping_at_that_power_factor_per_cm3": {"300 K": 8e+20, "600 K": 8e+20, "900 K": 7e+20}, "seebeck_coefficient_at_that_power_factor_microvolt_per_K": {"300 K": -50, "600 K": -90, "900 K": -126}, "with_a_coefficient_of_at_least_100_microvolt_per_K": {"highest_power_factor_over_relaxation_time_1e10_W_per_m_K2_s": {"300 K": 4.6, "600 K": 22}, "doping_at_that_power_factor_per_cm3": {"300 K": 5e+19, "600 K": 6e+20}, "seebeck_coefficient_at_that_power_factor_microvolt_per_K": {"300 K": -128, "600 K": -101}}, "gap_of_these_bands_eV": 3.58}, "ground_state": {"method": "r²SCAN", "program": "dft", "energy_above_hull_meV_per_atom": 0, "magnetic_order": "none"}, "notes_on_the_results": {"notes": ["The bands have a gap of 3.58 eV, against a gap of 3.58 eV without spin–orbit coupling.", "The sums count the calculated bands' states within 1.2 eV of the band edges, with BoltzTraP2's limit on the Fermi function's argument (fd._FD_XMAX) set to 60. For the second set, our script finds the mean squared velocity at each energy in bins of 0.005 meV, on up to eight randomly shifted k-meshes.", "BoltzTraP2 interpolated the bands from 801 k-points that symmetry leaves distinct, and misses further points near the edges by about 1 meV. The crystal's lattice planes lie up to 14.9 Å apart, so each k-point near a band edge was put on a line of 16 across the zone, at right angles to those planes. As a check, the sums were repeated with lines of half as many, and with a Fourier series that is smoother from one line to the next, each time with other random shifts. That changes the given tables of Seebeck coefficients and conductivities by 2% or less, with a coefficient's size taken as at least 86 μV/K and at most 500.", "The highest power factor is sought among the dopings of 10¹⁷ to 10²¹ per cm³ that give the coefficient the carriers' own sign, and leave the Fermi level within 0.5 eV of the gap. At 300 and 600 K its coefficient is under 100 μV/K in size, so the carriers' own conduction of heat would leave a poor thermoelectric."]}, "run_times": {"this_property": ["r²SCAN+SOC single point with band energies, 6 runs (24 atoms, 18 k-points): from 74 s (bands at 24 k-points) to 7.7 min (bands at 211 k-points) on 16 vCPUs, summing to 30 min.", "BoltzTraP2, band interpolation and Boltzmann transport, 3 runs (24 atoms, 40 bands): from 25 s (422 irreducible k-points) to 44 s (801 irreducible k-points) on 4 vCPUs (AMD EPYC), summing to 1.8 min.", "Together these used 8.0 vCPU-hours."]}}